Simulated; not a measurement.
{"formula": "DyCoC", "space_group": "P4_2/mmc", "property": "orbital make-up of the electronic states", "method": {"name": "r²SCAN, with Löwdin's projections of the states", "program": "our DFT code", "known_error": "In our tests on 61 crystals, our DFT code and VASP agreed within 0.05 eV on a centre and 1 point on a share nine times in ten, but another choice of orbitals often changes a share by 10 to 60% of itself, and typically moves a centre by 0.1 eV, or by 0.3 for an early metal's d and 0.7 for a metal's p."}, "notes": ["Our DFT code projects the states on free atoms' orbitals, made orthogonal by Löwdin's method, and our own script averages over energy, so counts and shares are approximate.", "A shell's centre is the mean energy of the middle 80% of its filled states, over all its element's atoms, and its marks are the means around their 10% and 90% points. Its count includes its share of the bonds, so a formally empty shell has one too.", "Energies are from the Fermi level, and states are counted down to −12 eV, or −17 for Dy 5d and C 2p. A shell may have gaps between its marks, so its centre is a mean and needn't be a level. Weight in a distant band can pull a mark far out, and the centre too.", "Densities of states are of both spins, and are converged to about 5%, except beside narrow peaks and in dips. Those at the Fermi level are averaged over about 0.1 eV, so beside a steep edge they take in its tail.", "The rest of the states lies in shells that aren't named, such as most elements' outer s, or in no orbital, as between the atoms. Most metals' empty p shells aren't projected on, so their neighbours' counts and shares take in part of that weight.", "The d shell of Dy is wide enough to take in part of the neighbours' states, so its weight in the filled states and at the Fermi level can be too high.", "The remaining notes are on the crystal's structure and ground state.", "Dy is calculated as trivalent, with its 4f electrons held in the core, so their moment and levels are left out. Its PAW file is pslibrary's, regenerated with an added f projector that was set by agreement with VASP.", "r²SCAN can give a metal moments that are too large, or that the real one lacks, and can choose the wrong order."], "structure": {"cell": {"a": 3.626, "c": 6.91}, "sites": [["Dy", "2e", 0, 0, 0.25], ["Co", "2b", 0.5, 0.5, 0], ["C", "2c", 0, 0.5, 0]], "relaxed_in": "r²SCAN", "starting_structure": "a calculated one from the Materials Project"}, "values": {"filled_shells": {"Dy 5d": {"electrons_per_atom": 2.1, "centre_eV": null, "lower_mark_eV": null, "upper_mark_eV": -0.7}, "Co 3d": {"electrons_per_atom": 7.6, "centre_eV": -2.54, "lower_mark_eV": -4.7, "upper_mark_eV": -1.0}, "C 2p": {"electrons_per_atom": 3.4, "centre_eV": -3.35, "lower_mark_eV": -5.3, "upper_mark_eV": -1.4}}, "states_at_the_fermi_level_per_eV_per_atom": 0.24, "mean_states_per_eV_per_atom_in_ranges_from_the_fermi_level": {"−1.5 to 0 eV": 0.58, "−0.3 to 0 eV": 0.34, "0 to 0.3 eV": 0.32, "0 to 1.5 eV": 0.54}, "shares_at_the_fermi_level_percent": {"Co 3d": 73, "C 2p": 12, "Dy 5d": 11, "the rest": 4}, "states_at_the_fermi_level_per_eV_per_atom_of_its_element": {"Dy 5d": 0.079, "Co 3d": 0.52, "C 2p": 0.086}}, "ground_state": {"method": "r²SCAN", "program": "our DFT code", "energy_above_hull_meV_per_atom": 0, "magnetic_order_without_4f_moments": "antiferromagnetic"}, "notes_on_the_results": {"notes": ["Part of Dy 5d lies far down, among the s bands, which pull its lower mark down to −8.7 eV, and can pull its centre too, which comes out at −2.90 eV, so neither is given as a value.", "Within 1.5 eV of the Fermi level the density of states, per eV and atom and averaged over about 0.1 eV, is highest (1.26) at the lower end of that range. Within 1.5 eV of the Fermi level it is lowest (0.22) at +0.05 eV."]}, "run_times": {"this_property": ["Our DFT code, r²SCAN single point with density of states (24 atoms, 6×6×6 k-mesh, 10×10×10 k-mesh for the density of states, spin-polarised): 67 s on 16 vCPUs (AMD EPYC)."]}}